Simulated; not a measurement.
{"formula": "La8Rh5Cu", "space_group": "I-4", "property": "Bader charges", "method": {"name": "r²SCAN, with Bader's analysis of the density", "program": "our DFT code", "known_error": "In our tests on over 100 crystals, our DFT code's and VASP's mean charges of an element differed by 0.01 e in the median, and by about 0.3 e at most, in perchlorates, where our DFT code's match a calculation with all the electrons."}, "notes": ["A Bader charge is not an oxidation state: in a salt it's usually smaller, and in an alloy it also counts how the atoms share the space.", "Our own script averages the atoms' charges, and gives any maximum of the density on a bond between two like atoms of a non-metal or metalloid to those atoms.", "Electrons between the atoms, as in an electride, count as an atom's unless the density has a maximum there."], "structure": {"cell": {"a": 9.075, "c": 8.929}, "sites": [["La", "8g", 0.0519, 0.3001, 0.9255], ["La", "8g", 0.0584, 0.1899, 0.3264], ["Rh", "2a", 0, 0, 0], ["Rh", "8g", 0.1336, 0.2456, 0.625], ["Cu", "2c", 0, 0.5, 0.25]], "relaxed_in": "r²SCAN", "starting_structure": "a calculated one from the Alexandria database"}, "values": {"mean_charges_e": {"La": 1.22, "Rh": -1.7, "Cu": -1.22}, "mean_basin_volumes_Å3": {"La": 24.0, "Rh": 29.8, "Cu": 26.9}}, "ground_state": {"method": "r²SCAN", "program": "our DFT code", "energy_above_hull_meV_per_atom": 5, "magnetic_order": "none"}, "run_times": {"this_property": ["Our DFT code, r²SCAN single point with Bader charges (14 atoms, 256 k-points): 29 s on 16 vCPUs (AMD EPYC)."]}}